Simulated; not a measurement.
{"formula": "MnNi2Cu", "space_group": "P4/mmm", "property": "electric field gradients and quadrupole couplings", "method": {"name": "r²SCAN", "program": "our DFT code", "known_error": "In our tests on 74 crystals, none a known magnet or with a U, 83 quadrupole couplings lay typically 10% from the measured ones, but small ones can be far off, and in four salts with nearly degenerate d orbitals Fe's Mössbauer splittings were mostly 1.6 to 3 times too large."}, "notes": ["The gradients are for atoms at rest. Vzz is the tensor's principal value of largest size. A coupling is the size of eQVzz/h, for the isotope's tabulated quadrupole moment Q (Stone, IAEA, INDC(NDS)-0833, 2021).", "The gradient at Ni is less sure than the known error says. In our repeats of gradients over 0.3 × 10²¹ V/m² that passed our other checks, our DFT code's and VASP's sizes differed by over a quarter at 17 of 48 sites of Ni and 12 of 44 of Ir, against 4% of all others.", "The gradients are those of the magnetic state, whose order, uneven filling of the orbitals or slight distortion can give a site a gradient or an asymmetry that the structure's symmetry forbids. Where it makes a site's atoms differ, the largest is given. An NQR line leaves out the hyperfine field of that order, which would split it.", "The remaining notes are on the crystal's structure and ground state.", "r²SCAN can give a metal moments that are too large, or that the real one lacks, and can choose the wrong order."], "caution": "Some of these results are doubtful; see the notes after them.", "values": {"sites": {"Mn": {"Vzz_1e21_V_per_m2": -0.96, "asymmetry": 0.0, "isotope": "55Mn", "quadrupole_coupling_size_MHz": 7.66, "highest_NQR_line_MHz": 2.3}, "Ni": {"Vzz_1e21_V_per_m2": 0.51, "asymmetry": 0.87, "isotope": "61Ni", "quadrupole_coupling_size_MHz": 2.01, "highest_NQR_line_MHz": 1.13}, "Cu": {"Vzz_1e21_V_per_m2": -0.4, "asymmetry": 0.0, "Vzz_axis": "along c", "isotope": "63Cu", "quadrupole_coupling_size_MHz": 2.15, "highest_NQR_line_MHz": 1.08}}}, "structure": {"cell": {"a": 3.633, "c": 3.465}, "sites": [["Mn", "1a", 0, 0, 0], ["Ni", "2e", 0, 0.5, 0.5], ["Cu", "1c", 0.5, 0.5, 0]], "relaxed_in": "r²SCAN", "starting_structure": "a calculated one from the Alexandria database"}, "ground_state": {"method": "r²SCAN", "program": "our DFT code", "energy_above_hull_meV_per_atom": 41, "magnetic_order": "ferromagnetic"}, "notes_on_the_results": {"notes": ["By Löwdin's projections, Cu's d orbitals hold 9.71 electrons, and dxy + dx²−y² − (dxz + dyz)/2 − dz² is 0.00, with z along the axis of Vzz. These counts move charge from anions to cations, so they compare only between sites with like neighbours, and to about 0.03 electron. A positive imbalance makes Vzz more positive, but uneven p orbitals, which aren't counted, often outweigh it.", "At Mn and Ni, a coarser mesh of k-points may change the gradient by up to a quarter, or by 0.04 × 10²¹ V/m² where it is small.", "Where the asymmetry is near 1, Vzz's sign and axis say little."]}, "run_times": {"this_property": ["Our DFT code, r²SCAN single point with electric field gradients, 2 runs (4 atoms, spin-polarised): 48 s (8,192 k-points) and 1.9 min (21,296 k-points) on 16 vCPUs (AMD EPYC).", "Our DFT code, r²SCAN single point (4 atoms, 4,394 k-points, spin-polarised): 1.7 min on 4 vCPUs (AMD EPYC).", "Together these used 50 vCPU-minutes."]}}